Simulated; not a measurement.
{"formula": "Ba6IrPt2Au", "space_group": "R3", "property": "magnetic moments under pressure", "method": {"name": "r²SCAN, from cells of slightly less and more volume with the shape and atoms relaxed, at 0 K", "program": "dft", "known_error": "In our tests of r²SCAN on three strongly magnetic metals, the net moment's fall with pressure was within 12% of the measured one in two of them, but three times too small in YFe₂, and in 29 crystals whose d ln m/d ln V was 1 or more, another meta-GGA found no magnetic order in half, and typically differed by a factor of two in the rest."}, "notes": ["The values leave out spin–orbit coupling."], "caution": "The crystal's structure or ground state is in some doubt; see the notes after the results.", "structure": {"cell": {"a": 7.836, "c": 22.261}, "sites": [["Ba", "9b", 0.0011, 0.3394, 0], ["Ba", "9b", 0.0162, 0.7033, 0.1737], ["Ir", "3a", 0, 0, 0.2597], ["Pt", "3a", 0, 0, 0.0787], ["Pt", "3a", 0, 0, 0.585], ["Au", "3a", 0, 0, 0.7614]], "relaxed_in": "r²SCAN", "starting_structure": "a calculated one from the Alexandria database"}, "values": {"log_moment_slope_with_log_volume": -1.17, "hydrostatic_bulk_modulus_GPa": 27.3}, "ground_state": {"method": "r²SCAN", "program": "dft", "energy_above_hull_meV_per_atom": 83, "magnetic_order": "ferromagnetic", "kind_of_order_is_decided_in_this_method": false}, "notes_on_the_results": {"notes": ["With 2% less and more volume (steps of 0.02 in ln V), and the shape and atoms relaxed, in the same magnetic order, the pressure changes by +0.56 and −0.53 GPa, which is a bulk modulus of 27.3 GPa. Each 1% of volume changes a by 0.34% and c by 0.32%.", "The integral of the spin density's size, which is 0.06 μB per atom, changes by +2.67% when squeezed and by −2.01% when stretched, so d ln m/d ln V is −1.17. The net moment changes by −0.003 and +0.003 μB per formula unit.", "The remaining notes are on the crystal's structure and ground state.", "The magnetic order is undecided, since no order with opposed spins was tried. DFT often gives a metal weak moments that the real one lacks, so this one's may not be real."]}, "run_times": {"this_property": ["r²SCAN relaxation in a fixed cell, 5 runs (10 atoms, 245 k-points, spin-polarised): from 1.9 min (2 steps) to 2.9 min (3 steps) on 16 vCPUs (Intel Xeon), summing to 12 min."]}}